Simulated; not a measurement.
{"formula": "LiSrNiF6", "space_group": "P-31c", "property": "relaxed structure and formation energy", "method": {"name": "r²SCAN+U (U = 2.4 eV on Ni)", "program": "dft", "known_error": "On oxides and halides with a U in our tests, it missed measured formation enthalpies by 0.03 eV per atom and volumes by 1% on average. Its competing phases and elements may have used any of our builds. Put on one zero, their energies agreed within 0.13 meV per atom in nine of ten, but about one magnetic run in fifty ended in another state."}, "notes": ["A learned potential took the relaxation's first steps, and DFT finished it. No distortion of lower symmetry was looked for, except any that an order of spins or orbitals brings, so the crystal may be unstable against one.", "The hull is built from a list of measured and predicted phases of these elements, in the same method. Most of those were relaxed by a learned potential and then loosely by DFT, which in a few left the potential's cell as it was.", "The energies of the metals with a U, and of O₂, F₂ and Cl₂, each have a shift that is fitted to measured formation enthalpies.", "In our tests on fluorides of Cr and Co, the method favoured the metal's higher valence by about 0.2 eV per metal atom, which bears on the energy above the hull.", "The formation energy is relative to bcc Li, fcc Sr (ferromagnetic in r²SCAN, unlike the real metal; the moments lower that metal by about 8 meV per Sr atom), Ni's fitted energy and F₂'s fitted energy.", "In our tests on five chlorides and bromides, the gap in r²SCAN with a U was up to 1.5 eV too narrow. We have tested no fluoride, whose gap may be several eV too narrow.", "r²SCAN+U can choose the wrong magnetic order, or give one to a crystal that really has none."], "caution": "Some of these results are doubtful; see the notes after them.", "structure": {"cell": {"a": 5.15, "c": 10.383}, "sites": [["Li", "2c", "1/3", "2/3", 0.25], ["Sr", "2b", 0, 0, 0], ["Ni", "2d", "2/3", "1/3", 0.25], ["F", "12i", 0.0171, 0.3755, 0.6466]], "relaxed_in": "r²SCAN+U (U = 2.4 eV on Ni)", "before_relaxation": {"source": "a calculated one from the Materials Project", "space_group": "P-31c", "cell": {"a": 5.223, "c": 10.47}, "sites": [["Li", "2c", "1/3", "2/3", 0.25], ["Sr", "2b", 0, 0, 0], ["Ni", "2d", "2/3", "1/3", 0.25], ["F", "12i", 0.0199, 0.3774, 0.6457]]}}, "values": {"formation_energy_eV_per_atom": -2.959, "energy_above_hull_meV_per_atom": 27, "band_gap_eV": 1.94, "gap_is_direct": false, "least_direct_gap_eV": 1.98, "density_g_per_cm3": 3.72, "volume_Å3_per_atom": 13.25, "magnetic_order": "antiferromagnetic", "kind_of_order_is_decided_in_this_method": false, "net_moment_μB_per_formula_unit": 0.0, "dimensions_of_bonding": 3, "is_polar": false, "nearest_neighbours_Å": {"Ni–F": 1.9, "Li–F": 2.02, "Sr–F": 2.43}, "neighbours": {"Li": "6 F at 2.02 Å [LiF₆ octahedron, angles 78 to 94°]", "Sr": "6 F at 2.43 Å [SrF₆ octahedron, angles 85 to 95°]", "Ni": "6 F at 1.90 Å [NiF₆ octahedron, angles 84 to 94°]", "F": "1 Ni at 1.90 Å, 1 Li at 2.02 Å and 1 Sr at 2.43 Å"}, "shortest_distances_of_other_pairs_Å": {"Li–Ni": 2.97, "Li–Sr": 3.95, "Sr–Ni": 3.95}, "lowest_mixture_of_other_formulas": [{"formula": "Li2NiF5", "space_group": "C2/c", "share_of_atoms": 0.444, "formation_energy_eV_per_atom": -2.562, "structure_is_by_analogy": true}, {"formula": "SrNiF5", "space_group": "P2_12_12_1", "share_of_atoms": 0.389, "formation_energy_eV_per_atom": -2.927, "structure_is_by_analogy": true}, {"formula": "SrF2", "space_group": "Fm-3m", "share_of_atoms": 0.167, "formation_energy_eV_per_atom": -4.254, "structure_is_from": "the Materials Project"}], "energy_above_that_mixture_meV_per_atom": 27}, "notes_on_the_results": {"notes": ["A like structure relaxes to a lower minimum, which may have another magnetic order, so the kind of order isn't decided.", "The lowest orders that were compared lie within 1 meV per magnetic atom of each other, so in this method the crystal would order only below about 10 K, if at all, unless other pairs of spins couple more strongly.", "Through its 6 F, Li shares edges with 3 Ni, and corners with 6 Sr. Through its 6 F, Sr shares corners with 6 Li and 6 Ni. Through its 6 F, Ni shares edges with 3 Li, and corners with 6 Sr.", "Another structure of this formula, one from the Materials Project in space group Cc, which starts out like the crystal and relaxes to a lower minimum that is 2% smaller in volume, lies 12 meV per atom below the crystal. That structure has a formation energy of −2.970 eV per atom and 13.0 Å³ per atom, and is listed with 18 atoms in its primitive cell. On its own mesh of k-points, that structure's gap is 1.3 eV in r²SCAN+U (a full calculation may find another magnetic order, and a gap that differs by about 1 eV).", "The magnetic order is undecided, since the lowest states are too close to rank with confidence.", "The gap depends on the order: in r²SCAN+U and on the same k-points, another state, with a net moment of 3.0 μB per formula unit, has a gap that is 0.07 eV narrower.", "Occupations of the d shells' natural orbitals, out of 1 for each spin, with U = 2.4 eV on Ni: Ni, majority 1.00 × 5 and minority 1.00 × 2, 0.30 × 2, 0.14.", "The electrons with a U may settle in several states, and this is the lowest that a search found in this cell.", "The band gap is indirect, from a point near k = (0.34, 0.32, 0.24) to Γ. The least direct gap lies at a point near k = (0, 0, 0.25). Here k is in the reciprocal axes of the conventional cell."]}, "run_times": {"relaxation_and_ground_state": ["r²SCAN+U single point, 10 runs (18 atoms): from 8 s (48 k-points, light settings) to 17 s (100 k-points, spin-polarised, light settings) on 4 vCPUs (AMD EPYC), summing to 2.2 min.", "r²SCAN+U single point, 6 runs (spin-polarised): from 10 s (36 atoms, 24 k-points, light settings) to 28 s (36 atoms, 48 k-points, light settings) on 16 vCPUs (AMD EPYC), summing to 89 s.", "r²SCAN+U search for the lowest filling of the orbitals, 2 runs (18 atoms, 12 k-points, spin-polarised, light settings): 9 s to 5.0 min each on 4 vCPUs (AMD EPYC).", "r²SCAN+U relaxation (18 atoms, 48 k-points, spin-polarised, 5 steps): 14 s on 16 vCPUs (AMD EPYC).", "r²SCAN+U single point with band energies, 3 runs (18 atoms, 196 k-points, spin-polarised): from 15 s (bands at 21 k-points) to 25 s (bands at 36 k-points) on 16 vCPUs (AMD EPYC), summing to 59 s.", "Together these used 72 vCPU-minutes."]}}